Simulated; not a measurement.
{"material": "amorphous Si₅₉Al₂₅Ti₁₆ oxide", "family": "silicate glasses and oxynitrides", "design": {"base": "Si", "second": "Al", "second_percent": 25, "third": "Ti", "third_percent": 16, "fourth": null, "fourth_percent": 0, "nitrogen": 0}, "nominal_atomic_percent": {"Al": 8.7, "O": 65.22, "Si": 20.52, "Ti": 5.57}, "method": "One cell of this glass, which learned potentials quenched from the melt and DFT then relaxed. One cell's values scatter about the glass's. Springs kept the hot anions from pairing. So fast a quench leaves more disorder than a real glass has, and the composition may really crystallise or unmix. VASP then calculated the cells in r²SCAN+rVV10 at one k-point, without spin. A cell counts as relaxed if no force is over 0.15 eV/Å. A learned potential proposes how the ions follow a strain or a field, and directions in which it slides are pinned. That can leave one cell's modulus a fifth too high. The moduli are Voigt's averages, an upper bound. Neighbours are counted within 1.32 times the cation's usual distance to its three nearest anions, and their means are over the cations. The mean bond length averages each kind of bond's median. The formation energy is from the elements' crystals and molecules, whose runs had their own cutoff and k-meshes, with no correction. The electrons' responses are plain r²SCAN's. The spectrum is of independent electrons on a finer mesh, with the empty bands raised by HSE06's shift. Tauc's line is fitted where α is 30,000 to 200,000 per cm, and no gap is given where it ends well below the cells' lowest transitions. The index is at 633 nm, from ε∞ in a finite field, with that spectrum's dispersion.", "check_against_measurements": {"summary": "Against measurements on dense films and bulk glasses of oxides and oxynitrides, this method's mean error, and its root-mean-square error in a change, were: density 1% low and 5% (45 cases); Young's modulus 18% low and 21% (29 cases); index 1% high and 3% (34 cases); dielectric constant κ 3% low and 37% (76 cases); Tauc gap 13% low and 23% (31 cases, and 1 with no value). Over amorphous materials of all sorts, they were 1% high and 2% for 50 bond lengths, and 1% high and 13% for 53 coordination numbers. No formation energy or thermal conductivity was compared.", "properties": {"density": {"bar": "met", "least_change_taken_as_resolved": "12%"}, "Young's modulus": {"bar": "missed, with an error in a change of 21% (23% among films), against a bar of 11% and 64% for predicting no change", "least_change_taken_as_resolved": "26%"}, "refractive index": {"bar": "missed, with an error in a change of 4.1% among films, against a bar of 3.5% and 19% for predicting no change", "least_change_taken_as_resolved": "7%"}, "dielectric constant κ": {"bar": "missed, with an error in a change of 37% (45% among films), against a bar of 15% and 90% for predicting no change", "least_change_taken_as_resolved": "45%"}, "Tauc gap": {"bar": "missed, with an error in a change of 23%, against a bar of 9% and 39% for predicting no change", "least_change_taken_as_resolved": "26%"}, "mean bond length": {"bar": "missed, with an error in a change of 2.7% among films, against a bar of 2% and 22% for predicting no change", "least_change_taken_as_resolved": "4%"}, "mean coordination number": {"bar": "missed, with an error in a change of 13% (15% among films), against a bar of 10% and 69% for predicting no change", "least_change_taken_as_resolved": "17%"}}}, "atoms_in_the_cell": {"Al": 8, "O": 66, "Si": 21, "Ti": 6}, "density_g_per_cm3": 2.608, "youngs_modulus_gpa": 70.354, "mean_coordination": 4.086, "mean_bond_length_angstrom": 1.698, "formation_energy_ev_per_atom": -3.02, "static_dielectric_constant": 6.135, "refractive_index": 1.63, "tauc_gap_ev": 4.375, "bulk_modulus_gpa": 56.245, "shear_modulus_gpa": 27.237, "electronic_dielectric_constant": 2.601, "hse06_gap_between_levels_at_gamma_ev": 4.211, "failures": [], "structure_from_the_learned_potential": {"cubic_cell_side_angstrom": 11.139, "positions_angstrom": {"Al": [[3.277, 8.676, 0.675], [8.952, 1.012, 5.417], [10.479, 3.764, 4.162], [1.67, 8.28, 5.063], [4.735, 10.892, 2.006], [10.668, 1.512, 2.594], [5.556, 5.221, 4.665], [4.303, 8.919, 8.566]], "O": [[8.279, 6.63, 0.953], [0.579, 1.978, 10.449], [4.173, 2.681, 7.749], [6.581, 6.382, 5.352], [4.317, 5.05, 6.189], [4.218, 2.55, 5.218], [4.997, 9.829, 0.473], [7.594, 1.459, 6.452], [2.573, 3.339, 9.642], [9.542, 1.047, 9.459], [8.437, 10.163, 8.069], [7.739, 7.422, 7.632], [8.959, 7.393, 5.052], [6.798, 2.828, 11.138], [5.298, 4.585, 1.369], [9.905, 5.358, 3.589], [5.899, 9.626, 8.78], [0.922, 0.531, 2.908], [4.654, 1.656, 10.132], [6.309, 3.722, 6.482], [3.204, 10.228, 8.21], [10.124, 8.202, 7.36], [5.136, 4.183, 9.609], [7.195, 7.735, 3.149], [10.073, 0.574, 6.724], [10.931, 5.852, 0.968], [2.815, 7.191, 5.723], [7.884, 9.23, 1.066], [9.021, 3.504, 6.774], [7.488, 5.227, 10.069], [5.519, 1.333, 1.514], [10.949, 3.307, 2.454], [5.427, 0.172, 5.35], [2.145, 9.507, 3.97], [9.74, 7.896, 2.651], [4.386, 5.981, 3.696], [6.795, 7.806, 10.267], [6.123, 3.803, 3.809], [9.937, 1.06, 1.074], [1.643, 7.977, 0.877], [6.933, 0.235, 10.601], [2.994, 10.279, 1.626], [9.841, 2.003, 4.2], [1.584, 1.465, 8.091], [6.829, 9.048, 5.474], [0.379, 7.311, 4.525], [9.268, 7.032, 9.638], [7.322, 2.964, 8.698], [1.2, 9.319, 6.534], [8.04, 11.048, 4.398], [0.016, 10.288, 8.545], [4.764, 7.702, 7.369], [1.119, 7.85, 8.793], [0.105, 4.061, 5.692], [2.953, 6.073, 8.162], [3.592, 0.59, 3.424], [4.318, 7.451, 1.328], [2.248, 5.541, 1.854], [5.837, 10.143, 3.118], [9.982, 5.684, 7.483], [0.175, 3.631, 8.341], [8.127, 4.017, 2.0], [2.798, 0.449, 5.83], [3.428, 8.105, 9.92], [1.827, 5.934, 10.469], [9.686, 3.384, 11.047]], "Si": [[4.093, 2.966, 9.346], [10.104, 6.955, 3.952], [9.283, 7.003, 8.014], [10.138, 1.816, 10.811], [6.558, 10.469, 4.49], [7.392, 7.581, 4.747], [2.204, 10.751, 3.011], [3.738, 6.556, 6.816], [0.342, 8.845, 7.836], [5.964, 1.405, 11.074], [1.199, 2.641, 9.123], [1.316, 6.391, 0.835], [2.33, 6.952, 9.371], [7.931, 6.708, 10.513], [4.711, 3.445, 6.47], [7.573, 2.889, 7.109], [4.055, 0.947, 4.978], [8.285, 7.939, 1.953], [6.711, 3.874, 9.874], [10.464, 4.198, 7.081], [9.756, 0.03, 8.207]], "Ti": [[4.044, 5.858, 1.994], [6.429, 3.442, 2.101], [1.959, 11.042, 7.306], [9.833, 4.449, 1.409], [6.62, 9.564, 10.895], [7.102, 9.089, 7.523]]}}, "structure_relaxed_by_dft": {"cubic_cell_side_angstrom": 11.101, "positions_angstrom": {"Al": [[3.268, 8.659, 0.639], [8.937, 0.986, 5.403], [10.422, 3.77, 4.139], [1.681, 8.255, 5.052], [4.709, 10.848, 1.984], [10.599, 1.521, 2.579], [5.562, 5.201, 4.63], [4.304, 8.888, 8.551]], "O": [[8.246, 6.604, 0.956], [0.568, 1.992, 10.461], [4.144, 2.67, 7.721], [6.601, 6.329, 5.353], [4.344, 5.031, 6.163], [4.171, 2.539, 5.182], [4.976, 9.814, 0.435], [7.586, 1.356, 6.492], [2.563, 3.338, 9.635], [9.526, 1.07, 9.404], [8.438, 10.11, 8.081], [7.694, 7.423, 7.591], [8.945, 7.412, 5.044], [6.776, 2.828, 0.014], [5.279, 4.58, 1.355], [9.845, 5.363, 3.576], [5.883, 9.632, 8.748], [0.9, 0.543, 2.866], [4.646, 1.65, 10.094], [6.299, 3.638, 6.45], [3.19, 10.185, 8.202], [10.101, 8.154, 7.321], [5.12, 4.183, 9.577], [7.175, 7.696, 3.142], [10.081, 0.528, 6.683], [10.882, 5.857, 0.959], [2.841, 7.182, 5.707], [7.857, 9.208, 1.06], [8.998, 3.415, 6.744], [7.478, 5.217, 10.018], [5.497, 1.315, 1.503], [10.88, 3.314, 2.428], [5.399, 0.17, 5.322], [2.124, 9.471, 3.935], [9.72, 7.903, 2.641], [4.408, 6.022, 3.693], [6.748, 7.783, 10.225], [6.091, 3.757, 3.806], [9.842, 1.066, 1.072], [1.633, 7.966, 0.849], [6.948, 0.249, 10.544], [2.975, 10.243, 1.593], [9.795, 2.005, 4.185], [1.562, 1.451, 8.102], [6.797, 9.017, 5.449], [0.401, 7.276, 4.512], [9.23, 7.05, 9.608], [7.298, 2.934, 8.688], [1.203, 9.279, 6.513], [8.009, 11.013, 4.363], [0.031, 10.229, 8.545], [4.782, 7.678, 7.359], [1.125, 7.785, 8.758], [0.095, 4.063, 5.666], [2.978, 6.026, 8.135], [3.572, 0.577, 3.393], [4.318, 7.453, 1.318], [2.239, 5.553, 1.889], [5.803, 10.087, 3.091], [9.868, 5.631, 7.468], [0.169, 3.628, 8.331], [8.082, 4.017, 2.01], [2.762, 0.437, 5.805], [3.431, 8.064, 9.886], [1.84, 5.888, 10.45], [9.613, 3.396, 10.993]], "Si": [[4.078, 2.963, 9.316], [10.078, 6.954, 3.941], [9.229, 6.983, 7.983], [10.078, 1.828, 10.777], [6.526, 10.426, 4.459], [7.373, 7.555, 4.744], [2.178, 10.715, 2.972], [3.762, 6.529, 6.794], [0.351, 8.793, 7.813], [5.957, 1.397, 11.032], [1.187, 2.641, 9.124], [1.311, 6.378, 0.841], [2.343, 6.899, 9.342], [7.896, 6.696, 10.477], [4.695, 3.415, 6.437], [7.549, 2.812, 7.104], [4.018, 0.937, 4.951], [8.263, 7.921, 1.948], [6.694, 3.866, 9.846], [10.412, 4.166, 7.06], [9.75, 0.024, 8.181]], "Ti": [[4.045, 5.865, 1.997], [6.39, 3.423, 2.092], [1.946, 11.003, 7.299], [9.768, 4.462, 1.384], [6.611, 9.547, 10.842], [7.082, 9.102, 7.495]]}}, "run_times": ["melt and quench on the learned potential PET-MAD-S 1.6 (with VASP's single points, to correct its pressure), 6 runs (98 to 103 atoms): 3,105 to 7,749 s each on 4 vCPUs (AMD EPYC, Intel Xeon).", "r²SCAN+rVV10 relaxation in VASP, 6 runs (98 to 103 atoms): 294 to 569 s each on 16 vCPUs (AMD EPYC, Intel Xeon).", "r²SCAN response to a field in VASP, 4 runs (98 to 103 atoms): 1,105 to 1,925 s each on 16 vCPUs (AMD EPYC, Intel Xeon).", "r²SCAN response to a field in VASP (again, by damped steps, as the Born charges had missed their sum rule), 2 runs (98 to 101 atoms): 1,566 to 2,150 s each on 16 vCPUs (AMD EPYC).", "r²SCAN+rVV10 force constants in VASP, 4 runs (98 to 103 atoms): 648 to 805 s each on 16 vCPUs (AMD EPYC).", "r²SCAN+rVV10 elastic constants in VASP, 6 runs (98 to 103 atoms): 665 to 1,311 s each on 16 vCPUs (AMD EPYC, Intel Xeon).", "HSE06 levels in VASP, 4 runs (98 to 103 atoms): 157 to 231 s each on 16 vCPUs (AMD EPYC).", "r²SCAN optical spectrum in VASP, 4 runs (98 to 103 atoms): 392 to 929 s each on 16 vCPUs (AMD EPYC, Intel Xeon)."]}